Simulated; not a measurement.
{"formula": "Y6CoBr10", "space_group": "P-1", "property": "band gap and magnetic moments under pressure", "method": {"name": "r²SCAN+rVV10, from cells of slightly less and more volume with the shape and atoms relaxed, at 0 K", "program": "dft", "known_error": "In our tests of r²SCAN on nine mostly stiff crystals without moments, the gap's dE/d ln V was on average 1.0 eV from the measured one and its dE/dP 7 meV per GPa, though a soft crystal's error per GPa can be many times that, and those tests say nothing of a magnet's slopes."}, "notes": ["The remaining notes are on the crystal's structure and ground state.", "Without a U, the gap in r²SCAN+rVV10 of a compound with moments on an open d shell can be several times too narrow.", "r²SCAN+rVV10 can choose the wrong magnetic order, or give one to a crystal that really has none."], "caution": "Some of these results are doubtful; see the notes after them.", "structure": {"cell": {"a": 7.206, "b": 8.881, "c": 9.031, "alpha": 108.52, "beta": 97.37, "gamma": 105.78}, "sites": [["Y", "2i", 0.0282, 0.7109, 0.9122], ["Y", "2i", 0.1219, 0.0438, 0.7499], ["Y", "2i", 0.3666, 0.1388, 0.1801], ["Co", "1a", 0, 0, 0], ["Br", "2i", 0.0884, 0.3734, 0.8205], ["Br", "2i", 0.2037, 0.7312, 0.6424], ["Br", "2i", 0.2662, 0.0898, 0.4658], ["Br", "2i", 0.362, 0.4671, 0.278], ["Br", "2i", 0.4496, 0.8148, 0.0886]], "relaxed_in": "r²SCAN+rVV10", "starting_structure": "a calculated one from the Materials Project"}, "values": {"gap_slope_with_pressure_meV_per_GPa": -7.9, "gap_slope_with_log_volume_eV": 0.18, "least_direct_gap_slope_with_log_volume_eV": 0.1, "log_moment_slope_with_log_volume": 0.54, "hydrostatic_bulk_modulus_GPa": 22.8}, "ground_state": {"method": "r²SCAN+rVV10", "program": "dft", "energy_above_hull_meV_per_atom": 0, "band_gap_eV": 0.39, "magnetic_order": "antiferromagnetic", "kind_of_order_is_decided_in_this_method": false}, "notes_on_the_results": {"notes": ["With 1% less and more volume (steps of 0.01 in ln V), and the shape and atoms relaxed, in the same magnetic order, the pressure changes by +0.24 and −0.22 GPa, which is a bulk modulus of 22.8 GPa. Each 1% of volume changes a by 0.29%, b by 0.25% and c by 0.31%, and the angles too.", "The r²SCAN+rVV10 gap changes by −2 meV when squeezed and by +2 meV when stretched, so dE/d ln V is 0.18 eV and dE/dP is −7.9 meV per GPa.", "The least direct gap changes by −1 meV when squeezed and by +1 meV when stretched, so its dE/d ln V is 0.10 eV and its dE/dP is −4.4 meV per GPa.", "The integral of the spin density's size, which is 0.11 μB per atom, changes by −0.56% when squeezed and by +0.52% when stretched, so d ln m/d ln V is 0.54.", "A slope of under 1 eV in the volume is within the method's error, so even its sign is unsure.", "The remaining notes are on the crystal's structure and ground state.", "The magnetic order is undecided, since the lowest states are too close to rank with confidence. The spins lie 7.2 Å or more apart and hardly couple, so they would be paramagnetic at all but the lowest temperatures.", "The gap depends on the order: in r²SCAN+rVV10 and on the same k-points, another state, with a net moment of 1.0 μB per formula unit, has a gap that is 0.10 eV narrower."]}, "run_times": {"this_property": ["r²SCAN+rVV10 relaxation in a fixed cell, 11 runs (34 atoms, 48 k-points, spin-polarised): from 64 s (1 step) to 3.7 min (5 steps) on 16 vCPUs (AMD EPYC), summing to 29 min.", "r²SCAN+rVV10 single point with band energies, 3 runs (34 atoms, 48 k-points, bands at 43 k-points, spin-polarised): 80 s to 2.6 min each on 16 vCPUs (AMD EPYC), summing to 5.7 min.", "Together these used 9.2 vCPU-hours."]}}